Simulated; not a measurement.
{"formula": "Ba2PuHfO6", "space_group": "R-3", "property": "magnetic ground state among collinear orders", "method": {"name": "r²SCAN+U (U = 1 eV on Pu)", "program": "dft", "known_error": "Our tests don't give its error for the magnetic order of a compound of Np or Pu, and it can choose the wrong order, or give one to a crystal that really has none."}, "notes": ["The moments are spins alone, and a site's is that within a sphere whose radius is about 0.4 of its atom's shortest bond.", "The values with spin–orbit coupling rest on a further run, with no atom moved and the spins started along c. All the others leave it out. A small change in an actinide's spin doesn't show that the coupling matters little.", "The moments on plutonium are the spins alone, without the orbital moment, which opposes the spin and is usually as large or larger. The real moments on plutonium, and their order, may be quite different, or they may vanish."], "caution": "Some of these results are doubtful; see the notes after them.", "values": {"magnetic_order": "ferromagnetic", "kind_of_order_is_decided_in_this_method": false, "net_moment_μB_per_formula_unit": 4.0, "magnetisation_T": 0.3, "site_moments_μB": {"Pu": 3.56}, "with_spin_orbit": {"sizes_of_spin_moments_μB": {"Pu": 3.38}, "net_spin_moment_μB_per_formula_unit": 3.83}, "without_it_on_the_same_k_points": {"sizes_of_spin_moments_μB": {"Pu": 3.56}, "net_spin_moment_μB_per_formula_unit": 4.0}, "list_of_orders": [{"order": "parallel spins", "energy_meV_per_magnetic_atom": 0}, {"order": "spins opposed in half of the Pu–Pu pairs at 6.06 Å", "energy_meV_per_magnetic_atom": 0.2}, {"order": "spins opposed in 2/3 of the Pu–Pu pairs at 6.06 Å", "energy_meV_per_magnetic_atom": 0.3}]}, "structure": {"cell": {"a": 6.062, "c": 14.858}, "sites": [["Ba", "6c", 0, 0, 0.2487], ["Pu", "3a", 0, 0, 0], ["Hf", "3b", 0, 0, 0.5], ["O", "18f", 0.0098, 0.4619, 0.2468]], "relaxed_in": "r²SCAN+U (U = 1 eV on Pu)", "starting_structure": "a calculated one from the Open Quantum Materials Database"}, "ground_state": {"method": "r²SCAN+U", "program": "dft", "energy_above_hull_meV_per_atom": 17}, "notes_on_the_results": {"notes": ["By their coarse meshes of k-points, the list's energies can be several meV off.", "The lowest orders that were compared lie within 1 meV per magnetic atom of each other, so in this method the crystal would order only below about 10 K, if at all, unless other pairs of spins couple more strongly.", "The magnetic order is undecided, since the lowest states are too close to rank with confidence. One of them has opposed spins and no net moment, and the values are for another.", "This is the lowest state found from four collinear starts. The list's distances and energies, per Pu, are from rougher runs with fewer k-points, on the structure relaxed from parallel spins. With the full k-points, and relaxed only where that promised a gain, the best other state lies 0.2 meV per Pu higher. The gap depends on the order: in r²SCAN+U and on the same k-points, another state, with opposed spins and no net moment, has a gap that is 0.21 eV wider. In the rougher runs, an opposed order at +0.3 meV per Pu has a gap in r²SCAN+U that is 0.28 eV wider than parallel spins'.", "The electrons with a U may settle in several states, and this is the lowest that a search found in this cell. A run that starts from free atoms' orbitals, with high parallel spins, ends instead in another insulating state. That lies 5 meV per atom above the lowest state that a search of the orbitals finds, with both on a starting guess that a learned potential had relaxed and DFT hadn't."]}}